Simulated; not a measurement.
{"material": "amorphous Al₀.₉Ga₀.₁O₁.₀₉N₀.₂₇ on GaN", "family": "amorphous insulators on GaN and silicon carbide", "design": {"channel": "GaN", "host": "Al", "guest": "Ga", "share": 0.1, "nitrogen": 0.2}, "what": "one periodic stack of amorphous Al₀.₉Ga₀.₁O₁.₀₉N₀.₂₇ and GaN(0001), with two interfaces", "formula": "Al51Ga126H18N137O69", "method": "Quenched from the melt with the learned potential PET-MAD, and partly relaxed in r²SCAN with the channel's inner planes held. The barriers use this stack's line-up, HSE06 edges for the channel, and dielectric-dependent PBE0 edges for the vibrating glass. The channel is two mirrored halves, whose backs are capped with hydrogen and face each other across a gap.", "check_against_measurements": {"summary": "Barriers for holes were compared with 18 photoemission values from three groups, mostly of simple oxides on GaN. A change of insulator within one group's values was 0.63 eV off, against 1.03 eV for predicting no change, but among the metal oxides alone it was hardly better than predicting no change. Barriers for electrons failed the same check (1.6 eV off, no better than no change), and oxynitrides, the interface's own dipole and the other properties are unchecked.", "properties": {"barrier for holes": {"bar": "missed, with an error in a change of 0.63 eV, where 0.5 was allowed and predicting no change gives 1.03", "least_change_taken_as_resolved": "0.65 eV"}}, "failed": {"barrier for electrons": "an error in a change of 1.63 eV, against a bar of 0.50 and 1.60 for predicting no change"}}, "known_limit": "Against 12 measured cases on GaN and SiC, ten of this method's conduction edges were within about 0.8 eV, as often high as low. MgO's was about 3 eV too low, and that of an oxide of Al and Ti 1.5 eV too high. So a change in the barrier for electrons between insulators was no better than predicting none.", "caveats": ["By our own rule, a cell is partly crystallised if its cations' strongest Bragg peak is over half a perfect crystal's. Glassy ones have 0.15 to 0.4 of it, and some lie between.", "The hybrid's gaps of these glasses can miss those of real films by about 2 eV either way. Silica's is 9.9 eV against a measured 8.9 (Afanas'ev and Stesmans, 2000), and MgO's barriers on GaN are 2.3 eV for holes and 0.1 for electrons, against a measured 1.2 and 2.8 (Supardan and colleagues, 2019)."], "against_photoemission": "This very pair wasn't compared. In the check's Al₂O₃ on GaN, the insulator's conduction edge over the channel's valence edge is 0.13 eV above the median of 3 series of measurements (whose values span 0.8 eV), and the barrier for holes is within 0.1 eV of the median of 2 series of measurements (whose values span 0.8 eV). Nitrogen moves the valence edge, and this design may miss by another amount.", "quench_ps": 13.8, "partly_crystallised": false, "strongest_bragg_peak_of_the_cations": 0.196, "barriers_ev": {"electrons": 2.039, "holes": 0.559}, "r2scan_gap_at_one_k_point_ev": 0.963, "largest_force_left_ev_angstrom": 0.059, "structure_from_learned_potential": {"lattice_angstrom": [[9.567, 5.524, 0.0], [-9.567, 5.524, 0.0], [0.0, 0.0, 46.207]], "sites_fractional": [["Ga", 0.9925, 0.4966, 0.6048], ["Ga", 0.1663, 0.8308, 0.6062], ["Ga", 0.0052, 0.9977, 0.6065], ["Ga", 0.1664, 0.3284, 0.6063], ["Ga", 0.3265, 0.6607, 0.6058], ["Ga", 0.3355, 0.1635, 0.6071], ["Ga", 0.4958, 0.496, 0.6066], ["Ga", 0.6636, 0.8294, 0.61], ["Ga", 0.5027, 0.9979, 0.6099], ["Ga", 0.6625, 0.3373, 0.6049], ["Ga", 0.837, 0.6698, 0.6088], ["Ga", 0.8278, 0.1632, 0.602], ["N", 0.1622, 0.662, 0.5922], ["N", 0.3368, 0.9953, 0.5939], ["N", 0.1659, 0.1643, 0.5922], ["N", 0.3299, 0.4968, 0.5927], ["N", 0.4978, 0.8277, 0.5946], ["N", 0.4969, 0.3329, 0.5914], ["N", 0.6659, 0.6656, 0.5948], ["N", 0.8325, 0.997, 0.5952], ["N", 0.665, 0.1691, 0.5932], ["N", 0.8306, 0.5019, 0.5921], ["N", 0.0004, 0.8321, 0.5924], ["N", 0.9979, 0.3297, 0.5939], ["Ga", 0.1666, 0.6668, 0.5504], ["Ga", 0.3342, 0.9996, 0.5515], ["Ga", 0.1672, 0.1663, 0.5506], ["Ga", 0.3335, 0.4998, 0.5506], ["Ga", 0.5, 0.8328, 0.5518], ["Ga", 0.499, 0.3333, 0.5502], ["Ga", 0.6669, 0.6664, 0.5519], ["Ga", 0.8333, 0.998, 0.5509], ["Ga", 0.6648, 0.1668, 0.5504], ["Ga", 0.8327, 0.501, 0.5504], ["Ga", 0.9999, 0.8325, 0.5507], ["Ga", 0.0011, 0.3339, 0.5503], ["N", 0.0, 0.5, 0.5372], ["N", 0.1667, 0.8333, 0.5372], ["N", 0.0, 0.0, 0.5372], ["N", 0.1667, 0.3333, 0.5372], ["N", 0.3333, 0.6667, 0.5372], ["N", 0.3333, 0.1667, 0.5372], ["N", 0.5, 0.5, 0.5372], ["N", 0.6667, 0.8333, 0.5372], ["N", 0.5, 0.0, 0.5372], ["N", 0.6667, 0.3333, 0.5372], ["N", 0.8333, 0.6667, 0.5372], ["N", 0.8333, 0.1667, 0.5372], ["Ga", 0.0, 0.5, 0.4948], ["Ga", 0.1667, 0.8333, 0.4948], ["Ga", 0.0, 0.0, 0.4948], ["Ga", 0.1667, 0.3333, 0.4948], ["Ga", 0.3333, 0.6667, 0.4948], ["Ga", 0.3333, 0.1667, 0.4948], ["Ga", 0.5, 0.5, 0.4948], ["Ga", 0.6667, 0.8333, 0.4948], ["Ga", 0.5, 0.0, 0.4948], ["Ga", 0.6667, 0.3333, 0.4948], ["Ga", 0.8333, 0.6667, 0.4948], ["Ga", 0.8333, 0.1667, 0.4948], ["N", 0.1667, 0.6667, 0.4809], ["N", 0.3333, 1.0, 0.4809], ["N", 0.1667, 0.1667, 0.4809], ["N", 0.3333, 0.5, 0.4809], ["N", 0.5, 0.8333, 0.4809], ["N", 0.5, 0.3333, 0.4809], ["N", 0.6667, 0.6667, 0.4809], ["N", 0.8333, 1.0, 0.4809], ["N", 0.6667, 0.1667, 0.4809], ["N", 0.8333, 0.5, 0.4809], ["N", 0.0, 0.8333, 0.4809], ["N", 1.0, 0.3333, 0.4809], ["Ga", 0.1667, 0.6667, 0.4386], ["Ga", 0.3333, 1.0, 0.4386], ["Ga", 0.1667, 0.1667, 0.4386], ["Ga", 0.3333, 0.5, 0.4386], ["Ga", 0.5, 0.8333, 0.4386], ["Ga", 0.5, 0.3333, 0.4386], ["Ga", 0.6667, 0.6667, 0.4386], ["Ga", 0.8333, 1.0, 0.4386], ["Ga", 0.6667, 0.1667, 0.4386], ["Ga", 0.8333, 0.5, 0.4386], ["Ga", 0.0, 0.8333, 0.4386], ["Ga", 1.0, 0.3333, 0.4386], ["N", 0.0, 0.5, 0.4247], ["N", 0.1667, 0.8333, 0.4247], ["N", 0.0, 0.0, 0.4247], ["N", 0.1667, 0.3333, 0.4247], ["N", 0.3333, 0.6667, 0.4247], ["N", 0.3333, 0.1667, 0.4247], ["N", 0.5, 0.5, 0.4247], ["N", 0.6667, 0.8333, 0.4247], ["N", 0.5, 0.0, 0.4247], ["N", 0.6667, 0.3333, 0.4247], ["N", 0.8333, 0.6667, 0.4247], ["N", 0.8333, 0.1667, 0.4247], ["Ga", 0.0, 0.5, 0.3824], ["Ga", 0.1667, 0.8333, 0.3824], ["Ga", 0.0, 0.0, 0.3824], ["Ga", 0.1667, 0.3333, 0.3824], ["Ga", 0.3333, 0.6667, 0.3824], ["Ga", 0.3333, 0.1667, 0.3824], ["Ga", 0.5, 0.5, 0.3824], ["Ga", 0.6667, 0.8333, 0.3824], ["Ga", 0.5, 0.0, 0.3824], ["Ga", 0.6667, 0.3333, 0.3824], ["Ga", 0.8333, 0.6667, 0.3824], ["Ga", 0.8333, 0.1667, 0.3824], ["N", 0.1667, 0.6667, 0.3685], ["N", 0.3333, 1.0, 0.3685], ["N", 0.1667, 0.1667, 0.3685], ["N", 0.3333, 0.5, 0.3685], ["N", 0.5, 0.8333, 0.3685], ["N", 0.5, 0.3333, 0.3685], ["N", 0.6667, 0.6667, 0.3685], ["N", 0.8333, 1.0, 0.3685], ["N", 0.6667, 0.1667, 0.3685], ["N", 0.8333, 0.5, 0.3685], ["N", 0.0, 0.8333, 0.3685], ["N", 1.0, 0.3333, 0.3685], ["H", 0.3333, 1.0, 0.3465], ["H", 0.1667, 0.1667, 0.3465], ["H", 0.3333, 0.5, 0.3465], ["H", 0.5, 0.8333, 0.3465], ["H", 0.6667, 0.6667, 0.3465], ["H", 0.6667, 0.1667, 0.3465], ["H", 0.8333, 0.5, 0.3465], ["H", 0.0, 0.8333, 0.3465], ["H", 1.0, 0.3333, 0.3465], ["Ga", 0.9984, 0.4891, 0.9987], ["Ga", 0.1718, 0.8341, 0.9989], ["Ga", 0.0121, 0.0036, 0.9989], ["Ga", 0.176, 0.338, 0.9996], ["Ga", 0.337, 0.6696, 0.0007], ["Ga", 0.3442, 0.1708, 0.9979], ["Ga", 0.5073, 0.505, 0.999], ["Ga", 0.6722, 0.8347, 0.0036], ["Ga", 0.503, 0.9995, 0.9992], ["Ga", 0.6724, 0.3365, 0.0033], ["Ga", 0.8401, 0.6589, 0.0001], ["Ga", 0.8377, 0.1616, 0.9982], ["N", 0.1659, 0.6632, 0.012], ["N", 0.3378, 0.0008, 0.0135], ["N", 0.1766, 0.1684, 0.0136], ["N", 0.3412, 0.5063, 0.014], ["N", 0.5032, 0.8358, 0.0146], ["N", 0.5039, 0.3377, 0.0143], ["N", 0.6749, 0.6668, 0.0141], ["N", 0.8428, 0.0002, 0.014], ["N", 0.6714, 0.1632, 0.0128], ["N", 0.8413, 0.4973, 0.0158], ["N", 0.0048, 0.8324, 0.0124], ["N", 0.0028, 0.327, 0.0138], ["Ga", 0.1658, 0.6659, 0.0555], ["Ga", 0.3339, 0.0007, 0.0557], ["Ga", 0.1682, 0.1669, 0.0556], ["Ga", 0.3344, 0.5005, 0.0561], ["Ga", 0.4999, 0.834, 0.0567], ["Ga", 0.4993, 0.3336, 0.0562], ["Ga", 0.6674, 0.6654, 0.0563], ["Ga", 0.8358, 0.0013, 0.0562], ["Ga", 0.6676, 0.1653, 0.0558], ["Ga", 0.835, 0.5001, 0.057], ["Ga", 0.0006, 0.8335, 0.0555], ["Ga", 0.0002, 0.3323, 0.0557], ["N", 0.0, 0.5, 0.0701], ["N", 0.1667, 0.8333, 0.0701], ["N", 0.0, 0.0, 0.0701], ["N", 0.1667, 0.3333, 0.0701], ["N", 0.3333, 0.6667, 0.0701], ["N", 0.3333, 0.1667, 0.0701], ["N", 0.5, 0.5, 0.0701], ["N", 0.6667, 0.8333, 0.0701], ["N", 0.5, 0.0, 0.0701], ["N", 0.6667, 0.3333, 0.0701], ["N", 0.8333, 0.6667, 0.0701], ["N", 0.8333, 0.1667, 0.0701], ["Ga", 0.0, 0.5, 0.1124], ["Ga", 0.1667, 0.8333, 0.1124], ["Ga", 0.0, 0.0, 0.1124], ["Ga", 0.1667, 0.3333, 0.1124], ["Ga", 0.3333, 0.6667, 0.1124], ["Ga", 0.3333, 0.1667, 0.1124], ["Ga", 0.5, 0.5, 0.1124], ["Ga", 0.6667, 0.8333, 0.1124], ["Ga", 0.5, 0.0, 0.1124], ["Ga", 0.6667, 0.3333, 0.1124], ["Ga", 0.8333, 0.6667, 0.1124], ["Ga", 0.8333, 0.1667, 0.1124], ["N", 0.1667, 0.6667, 0.1263], ["N", 0.3333, 1.0, 0.1263], ["N", 0.1667, 0.1667, 0.1263], ["N", 0.3333, 0.5, 0.1263], ["N", 0.5, 0.8333, 0.1263], ["N", 0.5, 0.3333, 0.1263], ["N", 0.6667, 0.6667, 0.1263], ["N", 0.8333, 1.0, 0.1263], ["N", 0.6667, 0.1667, 0.1263], ["N", 0.8333, 0.5, 0.1263], ["N", 0.0, 0.8333, 0.1263], ["N", 1.0, 0.3333, 0.1263], ["Ga", 0.1667, 0.6667, 0.1686], ["Ga", 0.3333, 1.0, 0.1686], ["Ga", 0.1667, 0.1667, 0.1686], ["Ga", 0.3333, 0.5, 0.1686], ["Ga", 0.5, 0.8333, 0.1686], ["Ga", 0.5, 0.3333, 0.1686], ["Ga", 0.6667, 0.6667, 0.1686], ["Ga", 0.8333, 1.0, 0.1686], ["Ga", 0.6667, 0.1667, 0.1686], ["Ga", 0.8333, 0.5, 0.1686], ["Ga", 0.0, 0.8333, 0.1686], ["Ga", 1.0, 0.3333, 0.1686], ["N", 0.0, 0.5, 0.1825], ["N", 0.1667, 0.8333, 0.1825], ["N", 0.0, 0.0, 0.1825], ["N", 0.1667, 0.3333, 0.1825], ["N", 0.3333, 0.6667, 0.1825], ["N", 0.3333, 0.1667, 0.1825], ["N", 0.5, 0.5, 0.1825], ["N", 0.6667, 0.8333, 0.1825], ["N", 0.5, 0.0, 0.1825], ["N", 0.6667, 0.3333, 0.1825], ["N", 0.8333, 0.6667, 0.1825], ["N", 0.8333, 0.1667, 0.1825], ["Ga", 0.0, 0.5, 0.2248], ["Ga", 0.1667, 0.8333, 0.2248], ["Ga", 0.0, 0.0, 0.2248], ["Ga", 0.1667, 0.3333, 0.2248], ["Ga", 0.3333, 0.6667, 0.2248], ["Ga", 0.3333, 0.1667, 0.2248], ["Ga", 0.5, 0.5, 0.2248], ["Ga", 0.6667, 0.8333, 0.2248], ["Ga", 0.5, 0.0, 0.2248], ["Ga", 0.6667, 0.3333, 0.2248], ["Ga", 0.8333, 0.6667, 0.2248], ["Ga", 0.8333, 0.1667, 0.2248], ["N", 0.1667, 0.6667, 0.2387], ["N", 0.3333, 1.0, 0.2387], ["N", 0.1667, 0.1667, 0.2387], ["N", 0.3333, 0.5, 0.2387], ["N", 0.5, 0.8333, 0.2387], ["N", 0.5, 0.3333, 0.2387], ["N", 0.6667, 0.6667, 0.2387], ["N", 0.8333, 1.0, 0.2387], ["N", 0.6667, 0.1667, 0.2387], ["N", 0.8333, 0.5, 0.2387], ["N", 0.0, 0.8333, 0.2387], ["N", 1.0, 0.3333, 0.2387], ["H", 0.3333, 1.0, 0.2608], ["H", 0.1667, 0.1667, 0.2608], ["H", 0.3333, 0.5, 0.2608], ["H", 0.5, 0.8333, 0.2608], ["H", 0.6667, 0.6667, 0.2608], ["H", 0.6667, 0.1667, 0.2608], ["H", 0.8333, 0.5, 0.2608], ["H", 0.0, 0.8333, 0.2608], ["H", 1.0, 0.3333, 0.2608], ["O", 0.6614, 0.8352, 0.9635], ["Al", 0.5031, 0.2845, 0.7895], ["Al", 0.1327, 0.5411, 0.7926], ["Al", 0.1867, 0.168, 0.6591], ["O", 0.1621, 0.8495, 0.791], ["O", 0.5234, 0.8389, 0.7002], ["Ga", 0.6939, 0.2557, 0.8768], ["Al", 0.8523, 0.968, 0.7118], ["Al", 0.3595, 0.712, 0.7625], ["O", 0.1465, 0.7938, 0.6458], ["O", 0.4816, 0.2837, 0.697], ["O", 0.7919, 0.1608, 0.874], ["O", 0.9049, 0.8614, 0.6912], ["O", 0.4618, 0.4778, 0.647], ["Al", 0.9966, 0.7054, 0.7802], ["Al", 0.6527, 0.9923, 0.7889], ["Al", 0.8031, 0.3286, 0.7784], ["N", 0.0258, 0.018, 0.9556], ["O", 0.369, 0.7144, 0.9598], ["Al", 0.3408, 0.8446, 0.9425], ["Al", 0.6888, 0.583, 0.9414], ["O", 0.3036, 0.8061, 0.7351], ["Al", 0.1337, 0.6356, 0.6594], ["O", 0.0119, 0.181, 0.8489], ["O", 0.2389, 0.0785, 0.7444], ["O", 0.6905, 0.474, 0.9143], ["O", 0.2749, 0.3921, 0.8472], ["O", 0.7518, 0.6881, 0.8725], ["Al", 0.8684, 0.2096, 0.7221], ["Al", 0.8093, 0.1544, 0.9146], ["O", 0.0747, 0.4931, 0.8533], ["Al", 0.1057, 0.3646, 0.8429], ["Al", 0.3266, 0.1002, 0.7075], ["Al", 0.4454, 0.5182, 0.8326], ["O", 0.9584, 0.9371, 0.8511], ["Al", 0.5096, 0.6914, 0.947], ["Al", 0.7495, 0.7361, 0.6704], ["O", 0.1808, 0.9151, 0.6964], ["N", 0.3657, 0.1839, 0.9557], ["O", 0.5365, 0.8997, 0.7596], ["O", 0.9681, 0.4402, 0.9599], ["O", 0.919, 0.8288, 0.7736], ["O", 0.7347, 0.816, 0.7315], ["O", 0.5843, 0.6794, 0.8166], ["Al", 0.6141, 0.2952, 0.7222], ["N", 0.4226, 0.4049, 0.797], ["O", 0.5249, 0.7298, 0.9094], ["Al", 0.6788, 0.5052, 0.8773], ["O", 0.3092, 0.5121, 0.698], ["N", 0.782, 0.3103, 0.7387], ["O", 0.5301, 0.9297, 0.8178], ["Al", 0.9124, 0.7632, 0.8545], ["Al", 0.6946, 0.7947, 0.8926], ["Al", 0.0963, 0.0898, 0.8365], ["Al", 0.5077, 0.4953, 0.7624], ["O", 0.1975, 0.1646, 0.6967], ["O", 0.7779, 0.1661, 0.7883], ["Al", 0.5479, 0.7994, 0.8361], ["O", 0.8157, 0.987, 0.9059], ["Ga", 0.1952, 0.0182, 0.9409], ["Al", 0.1926, 0.4506, 0.7268], ["O", 0.6894, 0.6149, 0.7674], ["Al", 0.8252, 0.723, 0.7417], ["O", 0.2613, 0.1431, 0.8511], ["Al", 0.9748, 0.5361, 0.8744], ["O", 0.6849, 0.8353, 0.6506], ["O", 0.3195, 0.3063, 0.9089], ["O", 0.1865, 0.5541, 0.7545], ["N", 0.3462, 0.1805, 0.6464], ["O", 0.9703, 0.498, 0.645], ["O", 0.4178, 0.6629, 0.8564], ["Al", 0.4784, 0.9332, 0.7266], ["O", 0.6669, 0.3321, 0.964], ["O", 0.692, 0.8853, 0.8596], ["N", 0.966, 0.6693, 0.7392], ["O", 0.1986, 0.9751, 0.9036], ["O", 0.4576, 0.62, 0.7479], ["O", 0.5204, 0.452, 0.859], ["Al", 0.8527, 0.045, 0.8652], ["N", 0.1877, 0.345, 0.9592], ["N", 0.9522, 0.5181, 0.7932], ["N", 0.5089, 0.5258, 0.9566], ["O", 0.0387, 0.7242, 0.8696], ["Al", 0.8204, 0.5047, 0.6606], ["O", 0.7662, 0.9173, 0.7945], ["O", 0.1178, 0.3796, 0.8037], ["Al", 0.8127, 0.4219, 0.937], ["O", 0.5696, 0.0095, 0.6457], ["Al", 0.4934, 0.3353, 0.661], ["O", 0.2725, 0.6108, 0.6453], ["Al", 0.0341, 0.1908, 0.947], ["O", 0.6184, 0.6246, 0.6935], ["Al", 0.227, 0.0286, 0.7819], ["Al", 0.2135, 0.8577, 0.8821], ["Al", 0.3335, 0.8699, 0.8113], ["Al", 0.3488, 0.3496, 0.9445], ["O", 0.1749, 0.3184, 0.647], ["Al", 0.0395, 0.8556, 0.6673], ["Al", 0.08, 0.4413, 0.9291], ["O", 0.5326, 0.3462, 0.7516], ["Ga", 0.228, 0.3099, 0.7892], ["Al", 0.9258, 0.4868, 0.7197], ["N", 0.7934, 0.4497, 0.8594], ["N", 0.3961, 0.0978, 0.8006], ["Ga", 0.3463, 0.308, 0.8724], ["O", 0.9603, 0.4921, 0.9107], ["N", 0.8581, 0.6832, 0.6499], ["O", 0.0525, 0.0021, 0.6456], ["N", 0.6931, 0.2298, 0.9182], ["Al", 0.6416, 0.9537, 0.6718], ["O", 0.1993, 0.8555, 0.9582], ["O", 0.7811, 0.4516, 0.6962], ["Al", 0.5573, 0.7076, 0.7164], ["O", 0.8496, 0.1224, 0.9578], ["Ga", 0.9401, 0.0196, 0.7767], ["O", 0.6805, 0.3584, 0.7999], ["O", 0.2292, 0.3328, 0.7474], ["N", 0.1177, 0.1074, 0.7964], ["O", 0.0835, 0.6257, 0.6952], ["O", 0.4845, 0.0904, 0.7192], ["O", 0.0167, 0.3763, 0.7144], ["Al", 0.3127, 0.485, 0.662], ["Al", 0.7455, 0.7402, 0.7971], ["N", 0.9602, 0.098, 0.7394], ["O", 0.234, 0.5334, 0.9104], ["Al", 0.1416, 0.7686, 0.7197], ["Ga", 0.8349, 0.9167, 0.9439], ["O", 0.8295, 0.6068, 0.962], ["O", 0.9964, 0.2618, 0.9159], ["O", 0.3192, 0.8072, 0.9036], ["O", 0.85, 0.6764, 0.819], ["Al", 0.359, 0.6693, 0.8917], ["Al", 0.5427, 0.183, 0.9444], ["Al", 0.8163, 0.4928, 0.8207], ["N", 0.7886, 0.073, 0.6939], ["Al", 0.3881, 0.0967, 0.841], ["O", 0.7584, 0.7478, 0.9245], ["O", 0.5215, 0.1967, 0.8634], ["N", 0.3, 0.6995, 0.7997], ["Al", 0.1465, 0.1647, 0.7324], ["O", 0.3009, 0.9122, 0.8477], ["O", 0.4876, 0.0051, 0.9568], ["O", 0.6589, 0.3811, 0.6439]]}, "structure_after_r2scan": {"lattice_angstrom": [[9.567, 5.524, 0.0], [-9.567, 5.524, 0.0], [0.0, 0.0, 46.207]], "sites_fractional": [["Ga", 0.9913, 0.4985, 0.6054], ["Ga", 0.1644, 0.8323, 0.6067], ["Ga", 0.0038, 0.9995, 0.6065], ["Ga", 0.1652, 0.3301, 0.6064], ["Ga", 0.3249, 0.6628, 0.6062], ["Ga", 0.334, 0.1652, 0.6078], ["Ga", 0.4941, 0.4973, 0.6071], ["Ga", 0.6619, 0.8314, 0.6102], ["Ga", 0.4999, 0.9992, 0.6102], ["Ga", 0.6612, 0.3384, 0.6054], ["Ga", 0.8349, 0.6718, 0.6091], ["Ga", 0.828, 0.1652, 0.6019], ["N", 0.1608, 0.6637, 0.5924], ["N", 0.3345, 0.9968, 0.594], ["N", 0.1647, 0.166, 0.5922], ["N", 0.3289, 0.4988, 0.5928], ["N", 0.4965, 0.8296, 0.5946], ["N", 0.4958, 0.3345, 0.5917], ["N", 0.6638, 0.667, 0.5949], ["N", 0.8312, 0.9982, 0.5949], ["N", 0.6639, 0.17, 0.5934], ["N", 0.8293, 0.5032, 0.5923], ["N", 0.9991, 0.8335, 0.5925], ["N", 0.9974, 0.3323, 0.5938], ["Ga", 0.1664, 0.6671, 0.5506], ["Ga", 0.3338, 0.9997, 0.5517], ["Ga", 0.1671, 0.1665, 0.5508], ["Ga", 0.3335, 0.5001, 0.5508], ["Ga", 0.4998, 0.833, 0.552], ["Ga", 0.4988, 0.3335, 0.5505], ["Ga", 0.6665, 0.6665, 0.5521], ["Ga", 0.8331, 0.9979, 0.5511], ["Ga", 0.6644, 0.167, 0.5506], ["Ga", 0.8325, 0.5012, 0.5507], ["Ga", 0.9998, 0.8326, 0.5509], ["Ga", 0.0012, 0.3344, 0.5505], ["N", 0.0, 0.5, 0.5372], ["N", 0.1667, 0.8333, 0.5372], ["N", 0.0, 0.0, 0.5372], ["N", 0.1667, 0.3333, 0.5372], ["N", 0.3333, 0.6667, 0.5372], ["N", 0.3333, 0.1667, 0.5372], ["N", 0.5, 0.5, 0.5372], ["N", 0.6667, 0.8333, 0.5372], ["N", 0.5, 0.0, 0.5372], ["N", 0.6667, 0.3333, 0.5372], ["N", 0.8333, 0.6667, 0.5372], ["N", 0.8333, 0.1667, 0.5372], ["Ga", 0.0, 0.5, 0.4948], ["Ga", 0.1667, 0.8333, 0.4948], ["Ga", 0.0, 0.0, 0.4948], ["Ga", 0.1667, 0.3333, 0.4948], ["Ga", 0.3333, 0.6667, 0.4948], ["Ga", 0.3333, 0.1667, 0.4948], ["Ga", 0.5, 0.5, 0.4948], ["Ga", 0.6667, 0.8333, 0.4948], ["Ga", 0.5, 0.0, 0.4948], ["Ga", 0.6667, 0.3333, 0.4948], ["Ga", 0.8333, 0.6667, 0.4948], ["Ga", 0.8333, 0.1667, 0.4948], ["N", 0.1667, 0.6667, 0.4809], ["N", 0.3333, 1.0, 0.4809], ["N", 0.1667, 0.1667, 0.4809], ["N", 0.3333, 0.5, 0.4809], ["N", 0.5, 0.8333, 0.4809], ["N", 0.5, 0.3333, 0.4809], ["N", 0.6667, 0.6667, 0.4809], ["N", 0.8333, 1.0, 0.4809], ["N", 0.6667, 0.1667, 0.4809], ["N", 0.8333, 0.5, 0.4809], ["N", 0.0, 0.8333, 0.4809], ["N", 1.0, 0.3333, 0.4809], ["Ga", 0.1667, 0.6667, 0.4386], ["Ga", 0.3333, 1.0, 0.4386], ["Ga", 0.1667, 0.1667, 0.4386], ["Ga", 0.3333, 0.5, 0.4386], ["Ga", 0.5, 0.8333, 0.4386], ["Ga", 0.5, 0.3333, 0.4386], ["Ga", 0.6667, 0.6667, 0.4386], ["Ga", 0.8333, 1.0, 0.4386], ["Ga", 0.6667, 0.1667, 0.4386], ["Ga", 0.8333, 0.5, 0.4386], ["Ga", 0.0, 0.8333, 0.4386], ["Ga", 1.0, 0.3333, 0.4386], ["N", 0.0, 0.5, 0.4247], ["N", 0.1667, 0.8333, 0.4247], ["N", 0.0, 0.0, 0.4247], ["N", 0.1667, 0.3333, 0.4247], ["N", 0.3333, 0.6667, 0.4247], ["N", 0.3333, 0.1667, 0.4247], ["N", 0.5, 0.5, 0.4247], ["N", 0.6667, 0.8333, 0.4247], ["N", 0.5, 0.0, 0.4247], ["N", 0.6667, 0.3333, 0.4247], ["N", 0.8333, 0.6667, 0.4247], ["N", 0.8333, 0.1667, 0.4247], ["Ga", 0.0, 0.5, 0.3824], ["Ga", 0.1667, 0.8333, 0.3824], ["Ga", 0.0, 0.0, 0.3824], ["Ga", 0.1667, 0.3333, 0.3824], ["Ga", 0.3333, 0.6667, 0.3824], ["Ga", 0.3333, 0.1667, 0.3824], ["Ga", 0.5, 0.5, 0.3824], ["Ga", 0.6667, 0.8333, 0.3824], ["Ga", 0.5, 0.0, 0.3824], ["Ga", 0.6667, 0.3333, 0.3824], ["Ga", 0.8333, 0.6667, 0.3824], ["Ga", 0.8333, 0.1667, 0.3824], ["N", 0.1667, 0.6667, 0.3685], ["N", 0.3333, 1.0, 0.3685], ["N", 0.1667, 0.1667, 0.3685], ["N", 0.3333, 0.5, 0.3685], ["N", 0.5, 0.8333, 0.3685], ["N", 0.5, 0.3333, 0.3685], ["N", 0.6667, 0.6667, 0.3685], ["N", 0.8333, 1.0, 0.3685], ["N", 0.6667, 0.1667, 0.3685], ["N", 0.8333, 0.5, 0.3685], ["N", 0.0, 0.8333, 0.3685], ["N", 1.0, 0.3333, 0.3685], ["H", 0.3333, 1.0, 0.3465], ["H", 0.1667, 0.1667, 0.3465], ["H", 0.3333, 0.5, 0.3465], ["H", 0.5, 0.8333, 0.3465], ["H", 0.6667, 0.6667, 0.3465], ["H", 0.6667, 0.1667, 0.3465], ["H", 0.8333, 0.5, 0.3465], ["H", 0.0, 0.8333, 0.3465], ["H", 1.0, 0.3333, 0.3465], ["Ga", 0.9962, 0.4899, 0.9989], ["Ga", 0.1695, 0.8353, 0.9991], ["Ga", 0.009, 0.005, 0.9988], ["Ga", 0.1735, 0.338, 0.0], ["Ga", 0.334, 0.6705, 0.001], ["Ga", 0.3414, 0.1716, 0.998], ["Ga", 0.5042, 0.5062, 0.9991], ["Ga", 0.6687, 0.8355, 0.004], ["Ga", 0.5007, 0.0003, 0.9991], ["Ga", 0.6695, 0.3369, 0.0036], ["Ga", 0.8375, 0.6592, 0.9998], ["Ga", 0.8353, 0.1625, 0.9986], ["N", 0.1633, 0.6641, 0.0123], ["N", 0.3362, 0.0018, 0.0136], ["N", 0.1739, 0.1681, 0.0139], ["N", 0.339, 0.5075, 0.0143], ["N", 0.5002, 0.8367, 0.0149], ["N", 0.5014, 0.3387, 0.0145], ["N", 0.6732, 0.6679, 0.014], ["N", 0.84, 0.0006, 0.0142], ["N", 0.669, 0.1637, 0.0131], ["N", 0.8391, 0.4982, 0.0157], ["N", 0.002, 0.8331, 0.0123], ["N", 0.0005, 0.3281, 0.014], ["Ga", 0.1655, 0.666, 0.0555], ["Ga", 0.3339, 0.001, 0.0557], ["Ga", 0.168, 0.1668, 0.0557], ["Ga", 0.3341, 0.5007, 0.0562], ["Ga", 0.4994, 0.8342, 0.0568], ["Ga", 0.4987, 0.3338, 0.0562], ["Ga", 0.6673, 0.6655, 0.0562], ["Ga", 0.8356, 0.0013, 0.0562], ["Ga", 0.6672, 0.1652, 0.0558], ["Ga", 0.8348, 0.5003, 0.0569], ["Ga", 0.0002, 0.8336, 0.0553], ["Ga", 0.9999, 0.3325, 0.0558], ["N", 0.0, 0.5, 0.0701], ["N", 0.1667, 0.8333, 0.0701], ["N", 0.0, 0.0, 0.0701], ["N", 0.1667, 0.3333, 0.0701], ["N", 0.3333, 0.6667, 0.0701], ["N", 0.3333, 0.1667, 0.0701], ["N", 0.5, 0.5, 0.0701], ["N", 0.6667, 0.8333, 0.0701], ["N", 0.5, 0.0, 0.0701], ["N", 0.6667, 0.3333, 0.0701], ["N", 0.8333, 0.6667, 0.0701], ["N", 0.8333, 0.1667, 0.0701], ["Ga", 0.0, 0.5, 0.1124], ["Ga", 0.1667, 0.8333, 0.1124], ["Ga", 0.0, 0.0, 0.1124], ["Ga", 0.1667, 0.3333, 0.1124], ["Ga", 0.3333, 0.6667, 0.1124], ["Ga", 0.3333, 0.1667, 0.1124], ["Ga", 0.5, 0.5, 0.1124], ["Ga", 0.6667, 0.8333, 0.1124], ["Ga", 0.5, 0.0, 0.1124], ["Ga", 0.6667, 0.3333, 0.1124], ["Ga", 0.8333, 0.6667, 0.1124], ["Ga", 0.8333, 0.1667, 0.1124], ["N", 0.1667, 0.6667, 0.1263], ["N", 0.3333, 1.0, 0.1263], ["N", 0.1667, 0.1667, 0.1263], ["N", 0.3333, 0.5, 0.1263], ["N", 0.5, 0.8333, 0.1263], ["N", 0.5, 0.3333, 0.1263], ["N", 0.6667, 0.6667, 0.1263], ["N", 0.8333, 1.0, 0.1263], ["N", 0.6667, 0.1667, 0.1263], ["N", 0.8333, 0.5, 0.1263], ["N", 0.0, 0.8333, 0.1263], ["N", 1.0, 0.3333, 0.1263], ["Ga", 0.1667, 0.6667, 0.1686], ["Ga", 0.3333, 1.0, 0.1686], ["Ga", 0.1667, 0.1667, 0.1686], ["Ga", 0.3333, 0.5, 0.1686], ["Ga", 0.5, 0.8333, 0.1686], ["Ga", 0.5, 0.3333, 0.1686], ["Ga", 0.6667, 0.6667, 0.1686], ["Ga", 0.8333, 1.0, 0.1686], ["Ga", 0.6667, 0.1667, 0.1686], ["Ga", 0.8333, 0.5, 0.1686], ["Ga", 0.0, 0.8333, 0.1686], ["Ga", 1.0, 0.3333, 0.1686], ["N", 0.0, 0.5, 0.1825], ["N", 0.1667, 0.8333, 0.1825], ["N", 0.0, 0.0, 0.1825], ["N", 0.1667, 0.3333, 0.1825], ["N", 0.3333, 0.6667, 0.1825], ["N", 0.3333, 0.1667, 0.1825], ["N", 0.5, 0.5, 0.1825], ["N", 0.6667, 0.8333, 0.1825], ["N", 0.5, 0.0, 0.1825], ["N", 0.6667, 0.3333, 0.1825], ["N", 0.8333, 0.6667, 0.1825], ["N", 0.8333, 0.1667, 0.1825], ["Ga", 0.0, 0.5, 0.2248], ["Ga", 0.1667, 0.8333, 0.2248], ["Ga", 0.0, 0.0, 0.2248], ["Ga", 0.1667, 0.3333, 0.2248], ["Ga", 0.3333, 0.6667, 0.2248], ["Ga", 0.3333, 0.1667, 0.2248], ["Ga", 0.5, 0.5, 0.2248], ["Ga", 0.6667, 0.8333, 0.2248], ["Ga", 0.5, 0.0, 0.2248], ["Ga", 0.6667, 0.3333, 0.2248], ["Ga", 0.8333, 0.6667, 0.2248], ["Ga", 0.8333, 0.1667, 0.2248], ["N", 0.1667, 0.6667, 0.2387], ["N", 0.3333, 1.0, 0.2387], ["N", 0.1667, 0.1667, 0.2387], ["N", 0.3333, 0.5, 0.2387], ["N", 0.5, 0.8333, 0.2387], ["N", 0.5, 0.3333, 0.2387], ["N", 0.6667, 0.6667, 0.2387], ["N", 0.8333, 1.0, 0.2387], ["N", 0.6667, 0.1667, 0.2387], ["N", 0.8333, 0.5, 0.2387], ["N", 0.0, 0.8333, 0.2387], ["N", 1.0, 0.3333, 0.2387], ["H", 0.3333, 1.0, 0.2608], ["H", 0.1667, 0.1667, 0.2608], ["H", 0.3333, 0.5, 0.2608], ["H", 0.5, 0.8333, 0.2608], ["H", 0.6667, 0.6667, 0.2608], ["H", 0.6667, 0.1667, 0.2608], ["H", 0.8333, 0.5, 0.2608], ["H", 0.0, 0.8333, 0.2608], ["H", 1.0, 0.3333, 0.2608], ["O", 0.6524, 0.8394, 0.9643], ["Al", 0.4938, 0.2911, 0.7901], ["Al", 0.1236, 0.5475, 0.7925], ["Al", 0.1831, 0.1709, 0.6594], ["O", 0.154, 0.8568, 0.7917], ["O", 0.5174, 0.8452, 0.7008], ["Ga", 0.6839, 0.262, 0.8768], ["Al", 0.8492, 0.976, 0.7117], ["Al", 0.3496, 0.7173, 0.7627], ["O", 0.1422, 0.7967, 0.6461], ["O", 0.4752, 0.2895, 0.6975], ["O", 0.7815, 0.1659, 0.8736], ["O", 0.8997, 0.8681, 0.691], ["O", 0.4588, 0.4808, 0.6475], ["Al", 0.99, 0.7121, 0.7804], ["Al", 0.6449, 0.9983, 0.7893], ["Al", 0.7941, 0.3346, 0.7787], ["N", 0.0201, 0.0219, 0.9559], ["O", 0.3628, 0.7185, 0.9605], ["Al", 0.3345, 0.8477, 0.9426], ["Al", 0.6829, 0.5902, 0.9412], ["O", 0.2959, 0.812, 0.7353], ["Al", 0.1307, 0.6394, 0.6601], ["O", 0.0013, 0.187, 0.849], ["O", 0.2314, 0.0848, 0.7448], ["O", 0.679, 0.4779, 0.9145], ["O", 0.2646, 0.3963, 0.8478], ["O", 0.7447, 0.6948, 0.8738], ["Al", 0.8585, 0.2148, 0.7225], ["Al", 0.8015, 0.1608, 0.9137], ["O", 0.0647, 0.4967, 0.8547], ["Al", 0.0966, 0.3706, 0.843], ["Al", 0.3189, 0.1047, 0.7081], ["Al", 0.4345, 0.5239, 0.8331], ["O", 0.9468, 0.9435, 0.8516], ["Al", 0.5023, 0.6952, 0.9472], ["Al", 0.7443, 0.741, 0.6707], ["O", 0.1741, 0.9201, 0.6967], ["N", 0.3613, 0.1864, 0.956], ["O", 0.5292, 0.9061, 0.7599], ["O", 0.9626, 0.4444, 0.9601], ["O", 0.9099, 0.8329, 0.7743], ["O", 0.7324, 0.8258, 0.7322], ["O", 0.5754, 0.6844, 0.8172], ["Al", 0.6039, 0.299, 0.7233], ["N", 0.4132, 0.4113, 0.7975], ["O", 0.516, 0.7328, 0.9097], ["Al", 0.6689, 0.5114, 0.8776], ["O", 0.2943, 0.5103, 0.6979], ["N", 0.7715, 0.3154, 0.7392], ["O", 0.5215, 0.9352, 0.8181], ["Al", 0.9027, 0.7697, 0.8549], ["Al", 0.6871, 0.8015, 0.8932], ["Al", 0.0856, 0.0957, 0.8368], ["Al", 0.4971, 0.5006, 0.7627], ["O", 0.1918, 0.1698, 0.6969], ["O", 0.7694, 0.1724, 0.7889], ["Al", 0.5376, 0.804, 0.8364], ["O", 0.8063, 0.9938, 0.9062], ["Ga", 0.1886, 0.0223, 0.941], ["Al", 0.1818, 0.455, 0.7271], ["O", 0.679, 0.6209, 0.7676], ["Al", 0.8178, 0.7279, 0.7425], ["O", 0.249, 0.1458, 0.8516], ["Al", 0.9647, 0.5431, 0.8746], ["O", 0.6801, 0.8402, 0.6506], ["O", 0.3086, 0.3073, 0.9093], ["O", 0.1771, 0.5595, 0.7545], ["N", 0.3429, 0.1829, 0.647], ["O", 0.9676, 0.5022, 0.6454], ["O", 0.407, 0.6672, 0.8565], ["Al", 0.4707, 0.9388, 0.727], ["O", 0.6605, 0.3318, 0.9646], ["O", 0.68, 0.8895, 0.8603], ["N", 0.9582, 0.675, 0.7395], ["O", 0.1926, 0.9789, 0.904], ["O", 0.4497, 0.6273, 0.7479], ["O", 0.5103, 0.4606, 0.86], ["Al", 0.8412, 0.0496, 0.8644], ["N", 0.1846, 0.3455, 0.9601], ["N", 0.9431, 0.5255, 0.7936], ["N", 0.5033, 0.5301, 0.957], ["O", 0.0295, 0.7309, 0.8698], ["Al", 0.8174, 0.5089, 0.661], ["O", 0.7583, 0.9234, 0.7953], ["O", 0.1089, 0.3867, 0.804], ["Al", 0.8041, 0.429, 0.9377], ["O", 0.5564, 0.0098, 0.6466], ["Al", 0.4906, 0.338, 0.6614], ["O", 0.2694, 0.6142, 0.6455], ["Al", 0.0303, 0.1966, 0.9467], ["O", 0.6125, 0.6344, 0.6942], ["Al", 0.2192, 0.0355, 0.7824], ["Al", 0.2057, 0.8621, 0.8821], ["Al", 0.3246, 0.8752, 0.8113], ["Al", 0.3439, 0.3519, 0.9446], ["O", 0.172, 0.3211, 0.647], ["Al", 0.0346, 0.8596, 0.6676], ["Al", 0.0679, 0.4483, 0.9283], ["O", 0.5225, 0.3517, 0.7522], ["Ga", 0.2182, 0.3154, 0.7896], ["Al", 0.9166, 0.4923, 0.7205], ["N", 0.7837, 0.4562, 0.8597], ["N", 0.3876, 0.1048, 0.8012], ["Ga", 0.3378, 0.3117, 0.8726], ["O", 0.9497, 0.5002, 0.911], ["N", 0.8536, 0.6873, 0.6502], ["O", 0.0494, 0.0059, 0.6456], ["N", 0.6867, 0.2364, 0.9183], ["Al", 0.6351, 0.9587, 0.6722], ["O", 0.1941, 0.8586, 0.9587], ["O", 0.7758, 0.4606, 0.6965], ["Al", 0.5564, 0.7196, 0.7176], ["O", 0.846, 0.1243, 0.9585], ["Ga", 0.9316, 0.0241, 0.7768], ["O", 0.6713, 0.3642, 0.8004], ["O", 0.222, 0.3399, 0.7478], ["N", 0.1088, 0.113, 0.7967], ["O", 0.0773, 0.6316, 0.6955], ["O", 0.4757, 0.0955, 0.7199], ["O", 0.0058, 0.3814, 0.7151], ["Al", 0.3086, 0.4875, 0.6623], ["Al", 0.7358, 0.7456, 0.7976], ["N", 0.9543, 0.1055, 0.7397], ["O", 0.2259, 0.5401, 0.9115], ["Al", 0.1336, 0.7736, 0.7201], ["Ga", 0.8267, 0.9274, 0.9444], ["O", 0.8213, 0.6041, 0.9616], ["O", 0.9878, 0.2684, 0.9164], ["O", 0.3118, 0.8116, 0.9038], ["O", 0.8381, 0.6819, 0.8199], ["Al", 0.3501, 0.6731, 0.8919], ["Al", 0.5364, 0.1857, 0.9443], ["Al", 0.8065, 0.5002, 0.8208], ["N", 0.7811, 0.0781, 0.6944], ["Al", 0.3778, 0.1021, 0.8415], ["O", 0.7513, 0.7562, 0.9255], ["O", 0.509, 0.2034, 0.8645], ["N", 0.2908, 0.7053, 0.7999], ["Al", 0.1406, 0.1722, 0.7327], ["O", 0.2931, 0.9176, 0.8479], ["O", 0.4821, 0.0077, 0.957], ["O", 0.6561, 0.3833, 0.6442]]}, "definitions": "The barrier for holes is the channel's valence edge less the insulator's, and that for electrons is the insulator's conduction edge less the channel's. By our own rule, the glass's valence edge passes over one filled level for every 20 anions, which in oxides usually puts it 0.2 to 0.7 eV under the highest, and with nitrogen can put it further. Its conduction edge passes over up to as many empty levels that are spread over fewer than ten atoms.", "run_times": ["r²SCAN and HSE06 on the channel's crystal (4 atoms): 11 s on 16 vCPUs (Intel Xeon).", "melt, quench and vibrations of the glass with PET-MAD, 6 runs (123 atoms): 2,858 to 3,251 s each on 4 vCPUs (AMD EPYC).", "r²SCAN relaxation of the glass in the DFT code, 6 runs (123 atoms): 129 to 983 s each on 16 vCPUs (Intel Xeon).", "levels of the glass in the DFT code, once with HSE06 and twice with dielectric-dependent PBE0, 6 runs (123 atoms): 217 to 362 s each on 16 vCPUs (Intel Xeon).", "melt and quench of the insulator on the channel with PET-MAD, 10 runs (311 atoms): 717 to 1,972 s each on 16 vCPUs (AMD EPYC, Intel Xeon).", "r²SCAN relaxation of the stack in the DFT code, 10 runs (401 atoms): 360 to 924 s each on 16 vCPUs (Intel Xeon)."]}